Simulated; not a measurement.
{"property": "energy of a planar fault", "host": "ZnS", "host_structure": "zinc-blende", "fault": "antiphase boundary on (1 1 0)", "condition": "+2% of biaxial strain", "series": ["The antiphase boundary on (1 1 0) in zinc-blende ZnS, by biaxial strain"], "definition": "The energy is the excess over the perfect crystal, for each unit of the fault's area. The two elements change places across the boundary, so that as built like atoms bond, as many of each. As it relaxed, its two sides moved 0.8 Å sideways from the ideal structure's. The strain lies in the fault's plane, and the crystal is free along the normal.", "method": "r²SCAN, with plane waves and PAW, in a periodic cell of 64 atoms with no vacuum, and two boundaries in its 60 Å. Its structure was searched for in the unstrained neutral crystal. The learned potential PET-MAD relaxed 4 shaken starts. None of those settled as this fault. r²SCAN relaxed the ideal structure and a shake of the best, with the atoms and the cell's third vector free. No atom was added or removed. The best was then shaken and relaxed again with the biaxial strain, so a quite different form that this favours would be missed. The plane waves faded out smoothly about a cutoff of 360 eV, with Gaussian smearing of 0.01 eV, and energies are taken to zero width. It was relaxed on 7×5×1 k-points, and its energy is on 12×9×1. The DFT code's search for lower electronic states ran on each final structure, and included magnetic ones. HSE06, PBEsol and LDA repeated it as single points on r²SCAN's structures, at 300, 300 and 300 eV. The structures were scaled by 0.994 for PBEsol and 0.983 for LDA, which brings the pure host to that functional's own volume. HSE06 took the coarser mesh, and its energies add r²SCAN's change from that to the finer one. TASK gave band edges alone. There is no spin–orbit coupling, and no vibration or temperature. Neighbours are listed out to 2.85 Å, or to 1.22 times the nearest one's distance if that is more.", "known_errors": "Boundaries of this sort haven't been checked against measurements. Cells half as long again moved 14 faults' energies by 1.2 mJ/m² (0.5%) on average, and at most by 9 (2.5%). A search with about three times the starts changed none of 19 boundaries drawn at random. The effect of strain or of carriers hasn't been checked against measurements.", "doubts": ["Some of these results are doubtful; see the notes after them."], "fault_energy_mJ_per_m2": {"r2SCAN": 2406, "HSE06": 2429, "PBEsol": 2200, "LDA": 2273}, "agreement": "The methods agree on the sign. They span 229, or 10% of their mean size.", "band_edges": {"about": "These are one-electron levels of the repeated cell, with no exciton. Each shift is from the perfect crystal's edge, aligned by the atoms' potentials midway between faults, and a narrowing over the gap means that the bands overlap. r²SCAN looked for the edges at the crystal's valleys and along lines of the plane's zone, and the other functionals took its best k-points, which are in the cell's first two reciprocal vectors. A share is a level's within 4 Å of a fault's middle, where 25% of the atoms lie. A level that the fault binds weakly or repels depends on the faults' spacing. A shift away from the gap comes from the repetition, and a lone fault has none. Against 12 measured falls of an exciton's energy at stacking faults, HSE06's narrowing had a median error of 23% (0.03 eV). It was within 15% for six of seven faults in 4H-SiC and 78% too large for the (4,1) fault, and 31 to 52% too small in GaN, ZnO and GaAs. Other boundaries' levels weren't checked. Cells half as long again moved five narrowings by 0.02 eV (14%) on average, and more than doubled 3C-SiC's, which is polar.", "HSE06": {"perfect_gap_eV": 3.118, "narrowing_eV": 1.59, "last_filled_level": {"shift_eV": 1.366, "share_near_a_fault": 0.95, "k_in_the_plane": [0.5, 0.0]}, "first_empty_level": {"shift_eV": -0.224, "share_near_a_fault": 0.51, "k_in_the_plane": [0.0, 0.0]}}, "r2SCAN": {"perfect_gap_eV": 2.458, "narrowing_eV": 1.391, "last_filled_level": {"shift_eV": 1.105, "share_near_a_fault": 0.94, "k_in_the_plane": [0.5, 0.0]}, "first_empty_level": {"shift_eV": -0.285, "share_near_a_fault": 0.57, "k_in_the_plane": [0.0, 0.0]}}, "TASK": {"perfect_gap_eV": 3.635, "narrowing_eV": 2.006, "last_filled_level": {"shift_eV": 1.2, "share_near_a_fault": 0.95, "k_in_the_plane": [0.5, 0.0]}, "first_empty_level": {"shift_eV": -0.806, "share_near_a_fault": 0.82, "k_in_the_plane": [0.0, 0.0]}}, "agreement_on_the_narrowing": "The methods agree on the sign. They span 0.615, or 37% of their mean size."}, "at_the_fault_r2SCAN": {"energy_for_each_cell_of_the_plane_meV": 3210.0, "area_of_that_cell_ang2": 21.38, "on_the_coarser_mesh_mJ_per_m2": 2406, "expansion_along_the_normal_ang": 0.146, "nearest_inequivalent_atoms": [{"element": "Zn", "height_ang": -4.81, "neighbours_ang": "1 S at 2.320, 1 S at 2.339, 2 S at 2.361", "bader_charge_e": 0.97}, {"element": "S", "height_ang": -4.73, "neighbours_ang": "3 Zn at 2.361, 1 Zn at 2.367", "bader_charge_e": -0.97}, {"element": "S", "height_ang": -2.98, "neighbours_ang": "1 Zn at 2.320, 2 Zn at 2.341, 1 Zn at 2.362", "bader_charge_e": -0.97}, {"element": "Zn", "height_ang": -2.85, "neighbours_ang": "2 S at 2.341, 1 S at 2.367, 1 S at 2.446", "bader_charge_e": 0.97}, {"element": "S", "height_ang": -0.98, "neighbours_ang": "1 S at 2.122, 1 Zn at 2.446, 2 Zn at 2.501", "bader_charge_e": -0.53}, {"element": "Zn", "height_ang": -0.87, "neighbours_ang": "1 Zn at 2.319, 1 S at 2.362, 2 S at 2.501", "bader_charge_e": 0.53}]}, "perfect_crystal_r2SCAN": {"space_group": "F-43m (216)", "unstrained_cell_to_which_the_indices_refer": {"a_ang": 5.39, "b_ang": 5.39, "c_ang": 5.39, "alpha": 90.0, "beta": 90.0, "gamma": 90.0}, "bulk_modulus_at_fixed_shape_and_sites_GPa": 79, "unstrained_gap_eV": 2.71, "stress_xx_yy_zz_GPa_tension_positive": [3.3, 2.5, 0.0], "atoms": [{"element": "Zn", "neighbours_ang": "2 S at 2.346, 2 S at 2.364", "bader_charge_e": 0.97}, {"element": "S", "neighbours_ang": "2 Zn at 2.346, 2 Zn at 2.364", "bader_charge_e": -0.97}]}, "structure_r2SCAN": {"space_group": "Pnnm (58)", "cell_ang": [[3.888, 0.0, 0.0], [0.0, 5.498, 0.0], [0.0, 0.0, 60.441]], "atoms_ang": ["Zn 1.945 3.179 0.801", "S 0.001 4.524 0.793", "Zn 0.001 0.431 2.671", "S 1.945 1.776 2.681", "Zn 1.945 3.179 4.565", "S 0.001 4.523 4.548", "Zn 0.001 0.432 6.421", "S 1.945 1.777 6.450", "Zn 1.945 3.179 8.341", "S 0.001 4.521 8.291", "Zn 0.001 0.440 10.152", "S 1.945 1.777 10.241", "Zn 1.945 3.225 12.113", "S 0.001 4.523 11.990", "Zn 0.001 0.085 14.101", "S 1.945 1.654 13.988", "S 1.945 2.473 15.946", "Zn 0.001 4.042 15.834", "S 0.001 -0.396 17.945", "Zn 1.945 0.902 17.821", "S 1.945 2.350 19.694", "Zn 0.001 3.687 19.782", "S 0.001 -0.394 21.643", "Zn 1.945 0.948 21.594", "S 1.945 2.350 23.484", "Zn 0.001 3.695 23.513", "S 0.001 -0.396 25.386", "Zn 1.945 0.948 25.369", "S 1.945 2.351 27.253", "Zn 0.001 3.696 27.263", "S 0.001 -0.397 29.141", "Zn 1.945 0.948 29.134", "S 1.945 2.352 31.014", "Zn 0.001 3.697 31.021", "S 0.001 -0.398 32.902", "Zn 1.945 0.947 32.892", "S 1.945 2.353 34.769", "Zn 0.001 3.697 34.785", "S 0.001 -0.399 36.671", "Zn 1.945 0.946 36.642", "S 1.945 2.355 38.512", "Zn 0.001 3.697 38.561", "S 0.001 -0.399 40.461", "Zn 1.945 0.938 40.373", "S 1.945 2.353 42.210", "Zn 0.001 3.651 42.334", "S 0.001 -0.276 44.209", "Zn 1.945 1.293 44.321", "Zn 1.945 2.834 46.054", "S 0.001 4.403 46.166", "Zn 0.001 0.476 48.042", "S 1.945 1.774 48.165", "Zn 1.945 3.189 50.002", "S 0.001 4.526 49.914", "Zn 0.001 0.430 51.814", "S 1.945 1.772 51.863", "Zn 1.945 3.181 53.734", "S 0.001 4.526 53.705", "Zn 0.001 0.430 55.590", "S 1.945 1.774 55.607", "Zn 1.945 3.180 57.484", "S 0.001 4.525 57.474", "Zn 0.001 0.430 59.354", "S 1.945 1.775 59.361"]}, "notes_on_the_results": {"doubts": ["This boundary is only metastable. "]}, "run_times": ["r²SCAN relaxation of the perfect crystal, in the DFT code (2 atoms): 7 s on 8 vCPUs (AMD EPYC).", "a search of a boundary's structures on the learned potential PET-MAD (64 atoms): 38 s on 16 vCPUs (AMD EPYC).", "r²SCAN relaxation of a fault, with single points of it and of the perfect crystal, in the DFT code (64 atoms): 971 s on 16 vCPUs (AMD EPYC 9755).", "r²SCAN relaxation of a fault under its strain or carriers, with single points of it and of the perfect crystal, in the DFT code (64 atoms): 502 s on 16 vCPUs (AMD EPYC).", "HSE06 single points on r²SCAN's structures, in the DFT code (64 atoms): 1,173 s on 16 vCPUs (Intel Xeon).", "PBEsol search for the perfect crystal's volume, in the DFT code (2 atoms): 4 s on 8 vCPUs (AMD EPYC).", "PBEsol single points on r²SCAN's structures, in the DFT code (64 atoms): 112 s on 16 vCPUs (AMD EPYC).", "LDA search for the perfect crystal's volume, in the DFT code (2 atoms): 4 s on 8 vCPUs (AMD EPYC).", "LDA single points on r²SCAN's structures, in the DFT code (64 atoms): 163 s on 16 vCPUs (Intel Xeon).", "TASK single points on r²SCAN's structures, in the DFT code (64 atoms): 231 s on 32 vCPUs (Intel Xeon)."]}